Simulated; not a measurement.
{"formula": "Nb2RhIrSn2", "space_group": "Pm", "property": "effective masses", "method": {"name": "r²SCAN without spin–orbit coupling or phonons, as the bare bands' conductivity masses, averaged over each edge's carriers at 300 K", "program": "The DFT code and BoltzTraP2 26.3.1", "known_error": "We have no test on the edges of a gap that may lie between d levels, whose masses depend strongly on the functional."}, "notes": ["A carrier's mass is the harmonic mean over directions.", "The distance to the next band is the least at one k-point, among the states within 0.1 eV of the edge.", "Spin–orbit coupling on its heavy atoms can change the masses markedly.", "Coordinates of k are in the reciprocal axes of the conventional cell.", "The remaining notes are on the crystal's structure and ground state.", "In an intermetallic compound, boride, carbide or silicide of a transition metal, the gap in r²SCAN can be too wide as well as too narrow."], "values": {"electron_mass_mₑ": 0.27, "electron_masses_by_direction_mₑ": {"along b": 0.26, "across that direction": 0.27}, "electron_density_of_states_mass_mₑ": 0.63, "effective_density_of_conduction_states_at_300_K_per_cm3": 1.3e+19, "conduction_bottom_at": "Γ", "distance_to_the_next_conduction_band_eV": 0.0, "hole_mass_mₑ": 0.57, "hole_masses_by_direction_mₑ": {"along b": 0.51, "along [10−1]": 0.52, "at 26° from the normal to the bc plane": 0.73}, "hole_density_of_states_mass_mₑ": 0.91, "effective_density_of_valence_states_at_300_K_per_cm3": 2.2e+19, "valence_top_at": "zone-boundary point k = (0, 0.5, 0)", "distance_to_the_next_valence_band_eV": 0.01}, "structure": {"cell": {"a": 7.575, "b": 4.373, "c": 14.502, "beta": 100.02}, "sites": [["Nb", "1a", 0, 0, 0], ["Nb", "1a", 0.2492, 0, 0.7493], ["Nb", "1a", 0.4988, 0, 0.4987], ["Nb", "1a", 0.7495, 0, 0.2492], ["Nb", "1b", 0.0013, 0.5, 0.4998], ["Nb", "1b", 0.2508, 0.5, 0.2499], ["Nb", "1b", 0.5007, 0.5, 1], ["Nb", "1b", 0.7512, 0.5, 0.7497], ["Rh", "1a", 0.0626, 0, 0.1874], ["Rh", "1a", 0.5628, 0, 0.6868], ["Rh", "1a", 0.8125, 0, 0.4366], ["Rh", "1b", 0.563, 0.5, 0.1875], ["Ir", "1a", 0.3129, 0, 0.9373], ["Ir", "1b", 0.0624, 0.5, 0.6868], ["Ir", "1b", 0.3125, 0.5, 0.4366], ["Ir", "1b", 0.8128, 0.5, 0.9374], ["Sn", "1a", 0.1216, 0, 0.3734], ["Sn", "1a", 0.3755, 0, 0.1262], ["Sn", "1a", 0.6245, 0, 0.8731], ["Sn", "1a", 0.8715, 0, 0.623], ["Sn", "1b", 0.1256, 0.5, 0.8748], ["Sn", "1b", 0.3786, 0.5, 0.6254], ["Sn", "1b", 0.6281, 0.5, 0.3743], ["Sn", "1b", 0.8759, 0.5, 0.1263]], "relaxed_in": "r²SCAN", "starting_structure": "a calculated one from the Open Quantum Materials Database"}, "ground_state": {"method": "r²SCAN", "program": "dft", "energy_above_hull_meV_per_atom": 0, "magnetic_order": "none"}, "run_times": {"this_property": ["r²SCAN single point with band energies, 6 runs (24 atoms, 60 k-points): from 28 s (bands at 39 k-points) to 3.2 min (bands at 320 k-points) on 16 vCPUs (AMD EPYC), summing to 13 min.", "BoltzTraP2, band interpolation and Boltzmann transport (24 atoms, 16 bands, 800 irreducible k-points): 25 s on 4 vCPUs (AMD EPYC).", "Together these used 3.5 vCPU-hours."]}}